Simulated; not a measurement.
{"formula": "Cs4AuBrF2", "space_group": "I4/mmm", "property": "effective masses", "method": {"name": "r²SCAN+rVV10 without spin–orbit coupling or phonons, as the bare bands' conductivity masses, averaged over each edge's carriers at 300 K", "program": "The DFT code and BoltzTraP2 26.3.1", "known_error": "In our tests against HSE06 with spin–orbit coupling, r²SCAN's mean masses were 8% off for the electrons of 12 semiconductors and 13% off for the holes of nine, which were mostly too light."}, "notes": ["A carrier's mass is the harmonic mean over directions.", "The distance to the next band is the least at one k-point, among the states within 0.1 eV of the edge.", "Spin–orbit coupling on its heavy atoms can change the masses markedly.", "Coordinates of k are in the reciprocal axes of the conventional cell.", "The remaining notes are on the crystal's structure and ground state.", "In our tests on compounds of Rh, Ir, Pd, Pt or Au with oxygen or a halogen, the gap in r²SCAN+rVV10 was typically 30 to 50% narrower than HSE06's, which may itself be too wide.", "With spin–orbit coupling a gap in r²SCAN+rVV10 is usually too narrow, so it needn't be nearer the real one than the gap without."], "structure": {"cell": {"a": 8.094, "c": 9.124}, "sites": [["Cs", "8f", 0.25, 0.25, 0.25], ["Au", "2a", 0, 0, 0], ["Br", "2b", 0, 0, 0.5], ["F", "4d", 0, 0.5, 0.25]], "relaxed_in": "r²SCAN+rVV10", "starting_structure": "a calculated one from the Alexandria database"}, "values": {"electron_mass_mₑ": 0.67, "electron_masses_by_direction_mₑ": {"in the ab plane": 0.74, "along c": 0.57}, "electron_density_of_states_mass_mₑ": 1.7, "effective_density_of_conduction_states_at_300_K_per_cm3": 5.5e+19, "conduction_bottom_at": "zone-boundary point k = (0, 0, 1)", "distance_to_the_next_conduction_band_eV": 0.0, "hole_mass_mₑ": 0.61, "hole_masses_by_direction_mₑ": {"in the ab plane": 0.65, "along c": 0.54}, "hole_density_of_states_mass_mₑ": 0.58, "effective_density_of_valence_states_at_300_K_per_cm3": 1.1e+19, "valence_top_at": "zone-boundary point k = (0, 0, 1)", "distance_to_the_next_valence_band_eV": 1.21}, "ground_state": {"method": "r²SCAN+rVV10", "program": "dft", "energy_above_hull_meV_per_atom": 111, "magnetic_order": "none"}, "notes_on_the_results": {"notes": ["Two bands meet at the conduction bottom, to within 5 meV."]}, "run_times": {"this_property": ["r²SCAN+rVV10 single point with band energies (8 atoms, 32 k-points, bands at 27 k-points): 10 s on 4 vCPUs (Intel Xeon).", "r²SCAN+rVV10 single point with band energies, 5 runs (8 atoms, 32 k-points): from 9 s (bands at 219 k-points) to 22 s (bands at 320 k-points) on 16 vCPUs (Intel Xeon), summing to 73 s.", "BoltzTraP2, band interpolation and Boltzmann transport (8 atoms, 4 bands, 596 irreducible k-points): 13 s on 4 vCPUs (AMD EPYC).", "Together these used 21 vCPU-minutes."]}}